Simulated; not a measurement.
{"formula": "Ba2InSbSe5", "space_group": "Cmc2_1", "property": "self-trapping of a carrier as a small polaron", "of": {"carrier": "hole"}, "method": {"name": "r²SCAN+rVV10 supercell at one k-point, searched from several distortions in PBEsol, with the carrier's self-interaction avoided by taking its energy from an orbital of the distorted, neutral cell and its forces from a run with a twentieth of it, and corrected for the cell's size", "program": "VASP 6.6.1, with our DFT code for the permittivities, and pydefect 0.10.1 for the correction", "known_error": "In 34 cases in oxides and halides, of which only three were free holes, it agreed with measurement on whether a carrier traps itself."}, "notes": ["Only a few of the crystal's bonds and sites were distorted, so a trap elsewhere isn't ruled out.", "The values leave out spin–orbit coupling.", "The remaining notes are on the crystal's structure and ground state.", "Without spin–orbit coupling, a narrow gap in r²SCAN+rVV10 of a compound of Sb, Te, Hg or Tl can be too wide as well as too narrow."], "caution": "Some of these results are doubtful; see the notes after them.", "structure": {"cell": {"a": 4.304, "b": 19.022, "c": 13.157}, "sites": [["Ba", "4a", 0, 0.1134, 0], ["Ba", "4a", 0, 0.1297, 0.3788], ["In", "4a", 0, 0.4393, 0.2418], ["Sb", "4a", 0, 0.218, 0.6658], ["Se", "4a", 0, 0.0439, 0.6306], ["Se", "4a", 0, 0.2836, 0.0252], ["Se", "4a", 0, 0.3104, 0.3213], ["Se", "4a", 0, 0.3545, 0.687], ["Se", "4a", 0, 0.4963, 0.9121]], "relaxed_in": "r²SCAN+rVV10", "starting_structure": "a measured one from the Crystallography Open Database"}, "values": {"trapping_energy_eV": 0.0}, "ground_state": {"method": "r²SCAN+rVV10", "program": "our DFT code", "energy_above_hull_meV_per_atom": 0, "magnetic_order": "none"}, "notes_on_the_results": {"notes": ["By its imaginary polar vibration the perfect crystal would distort at 0 K, and these numbers are for the undistorted form.", "The supercell has 54 atoms, and its images lie 11.5 Å apart. In that cell, at one mean-value k-point, away from Γ, VASP relaxed six starting distortions with PBEsol, in which none bound the hole, and then the likeliest of them with r²SCAN+rVV10. In r²SCAN+rVV10, at that k-point, the undistorted cell's highest filled orbital is 73% on Se and 22% on Sb, counting only what lies within spheres about the atoms.", "No self-trapped hole was found. Held on and around one Sb (one with 5 Se neighbours), it costs 0.01 eV more than a free hole at the valence-band top, and is on the verge of spreading out. So the trapping energy is given as 0, though that cost is within this method's error. A large polaron, wider than the cell, isn't ruled out.", "A starting distortion around a single atom was calculated for Se and Sb, and for no other element. A lower state may have been missed, since the starting structures covered three of the five sites of Se."]}, "run_times": {"this_property": ["Our DFT code, r²SCAN single point, 2 runs (18 atoms): 50 s (20 k-points) and 2.4 min (80 k-points) on 4 vCPUs (Intel Xeon).", "Our DFT code, r²SCAN single point with band energies, 2 runs (18 atoms, 20 k-points): 12 s (bands at 21 k-points) and 18 s (bands at 49 k-points) on 16 vCPUs (AMD EPYC).", "Our DFT code, r²SCAN single point with band energies (18 atoms, 20 k-points, bands at 17 k-points): 2.0 min on 4 vCPUs (Intel Xeon).", "Our DFT code, r²SCAN DFPT Γ-point phonons, permittivity and Born charges with their ground state (18 atoms, 40 k-points, further k-points of its own for the field's response): 3.2 min on 16 vCPUs (AMD EPYC).", "Our DFT code, r²SCAN DFPT Γ-point phonons with their ground state (18 atoms, 120 k-points): 3.2 min on 16 vCPUs (AMD EPYC).", "pydefect, finite-size charge corrections, 2 runs: 3 to 6 s each on 4 vCPUs (Intel Xeon)."]}}